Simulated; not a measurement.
{"formula": "Cs2KVOF5", "space_group": "I4mm", "property": "refractive index and optical absorption", "method": {"name": "r²SCAN+U by independent particles, moved to HSE06's gap, without excitons, local fields, phonons or spin–orbit coupling", "program": "dft", "known_error": "We have no test on magnets, and in our tests on 54 other crystals with direct gaps over 1.2 eV, it missed the refractive index measured below the gap by 3% on average."}, "notes": ["In a magnet one shift for all transitions is crude, and those within an ion's own shell, which colour many such crystals, are missing.", "The onsets share the error of HSE06's gap. In our tests on seven magnetic oxides of Ti or V, HSE06's gap was 0.9 to 2.2 eV wider than the measured one.", "Coordinates of k are in the reciprocal axes of the conventional cell.", "The remaining notes are on the crystal's structure and ground state.", "In our tests on five chlorides and bromides, the gap in r²SCAN with a U was up to 1.5 eV too narrow. We have tested no fluoride, whose gap may be several eV too narrow.", "r²SCAN+U can choose the wrong magnetic order, or give one to a crystal that really has none.", "A U can give moments to a compound with one d electron that really has none, as it does the metal SrVO₃, and VO₂, whose ions really pair."], "caution": "The crystal's structure or ground state is in some doubt; see the notes after the results.", "values": {"refractive_index_at_long_wavelengths": 1.57, "electronic_permittivity": 2.47, "refractive_index_at_589_nm": 1.58, "refractive_index_at_589_nm_by_polarisation": {"across c": 1.54, "along c": 1.67}, "birefringence_at_long_wavelengths": 0.125, "birefringence_at_589_nm": 0.136, "abbe_number": 60, "onset_of_direct_absorption_at_1_per_μm_eV": 6.52, "onset_above_band_gap_eV": 2.35, "onset_of_direct_absorption_at_10_per_μm_eV": 6.56, "direct_absorption_at_589_nm_per_μm": 0, "efficiency_of_an_ideal_solar_cell_0.5_μm_thick_by_direct_absorption_percent": 0.0}, "structure": {"cell": {"a": 6.393, "c": 8.948}, "sites": [["Cs", "4b", 0, 0.5, 0], ["K", "2a", 0, 0, 0.2488], ["V", "2a", 0, 0, 0.7353], ["O", "2a", 0, 0, 0.5516], ["F", "2a", 0, 0, 0.9619], ["F", "8c", 0.2143, 0.2143, 0.758]], "relaxed_in": "r²SCAN+U (U = 1 eV on V)", "starting_structure": "a calculated one from the Open Quantum Materials Database"}, "ground_state": {"method": "r²SCAN+U", "program": "dft", "energy_above_hull_meV_per_atom": 0, "magnetic_order": "ferromagnetic", "kind_of_order_is_decided_in_this_method": false}, "notes_on_the_results": {"notes": ["Every transition is moved up by 1.83 eV, which makes the least direct gap 4.17 eV, as in HSE06. That is also its band gap.", "The transition across r²SCAN+U's least direct gap, at the zone-boundary point k = (0.5, 0.5, 0), is forbidden or nearly so: its Kane energy 2|p|²/m is under 0.01 eV. No transition at that point up to 3.0 eV higher has a mean Kane energy of 1 eV.", "Direct absorption that is under 1 per μm, but can still matter in a thick piece, begins at the least direct gap of 4.17 eV.", "Some polarisation reaches 1 per μm at 6.51 eV, and at 6.62 eV all of them do, a spread of 0.11 eV. By axis, it is first reached at 6.62 eV across c and 6.51 eV along c.", "Up to 11 eV, the mean ε₂, smoothed by 0.1 eV, has 6 peaks, of which the lowest in energy and the most prominent are 2.2 at 6.7 eV, 1.6 at 7.5 eV, 2.2 at 9.2 eV and 1.9 at 10.0 eV.", "The remaining notes are on the crystal's structure and ground state.", "The magnetic order is undecided, since the lowest states are too close to rank with confidence.", "The gap depends on the order: in r²SCAN+U and on the same k-points, another state, with opposed spins and no net moment, has a gap that is 0.08 eV wider."]}, "run_times": {"this_property": ["HSE06 single point with band energies (10 atoms, 75 k-points, bands at 4 k-points, spin-polarised): 59 s on 16 vCPUs (Intel Xeon).", "r²SCAN+U single point with independent-particle optics (10 atoms, 192 k-points, 48-point k-mesh for the optics, 83 bands, k·p interpolation between the k-points, spin-polarised): 82 s on 4 vCPUs (Intel Xeon).", "r²SCAN+U single point with independent-particle optics (10 atoms, 192 k-points, 1 k-point for the optics, 22 empty bands, spin-polarised): 69 s on 4 vCPUs (Intel Xeon).", "Together these used 26 vCPU-minutes."]}}